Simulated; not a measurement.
{"formula": "C10H6Br2", "space_group": "Pnma", "property": "band gap", "method": {"name": "HSE06, without phonons or spin–orbit coupling, but for the values that name the coupling", "program": "dft", "known_error": ""}, "structure": {"cell": {"a": 8.208, "b": 15.071, "c": 7.132}, "sites": [["C", "4c", 0.0297, 0.25, 0.183], ["C", "4c", 0.2857, 0.25, 0.8513], ["C", "8d", 0.0722, 0.1753, 0.2882], ["C", "8d", 0.1411, 0.2005, 0.4603], ["C", "8d", 0.1947, 0.1443, 0.6008], ["C", "8d", 0.2411, 0.6661, 0.2752], ["H", "4c", 0.3344, 0.25, 0.9927], ["H", "4c", 0.475, 0.25, 0.4546], ["H", "8d", 0.1838, 0.0738, 0.5702], ["H", "8d", 0.2085, 0.6105, 0.3645], ["Br", "8d", 0.037, 0.0582, 0.2081]], "relaxed_in": "r²SCAN+rVV10", "starting_structure": "a measured one from the Crystallography Open Database"}, "values": {"band_gap_eV": 2.05, "gap_type": "direct", "valence_top_at": "Γ", "conduction_bottom_at": "Γ", "least_direct_gap_eV": 2.05, "band_gap_with_spin_orbit_eV": 2.05}, "ground_state": {"method": "r²SCAN+rVV10", "program": "dft", "energy_above_hull_meV_per_atom": 245, "band_gap_eV": 1.47, "magnetic_order": "none"}, "notes_on_the_results": {"notes": ["Spin–orbit coupling doesn't change the gap in r²SCAN on this structure, and so is taken not to change HSE06's."]}, "run_times": {"this_property": ["HSE06 single point with band energies (72 atoms, 12 k-points, bands at 6 k-points): 83 s on 32 vCPUs (Intel Xeon).", "r²SCAN single point, 2 runs (72 atoms): 11 s (12 k-points) and 31 s (48 k-points) on 16 vCPUs (Intel Xeon).", "r²SCAN single point with band energies, 2 runs (72 atoms, 12 k-points): 7 s (bands at 4 k-points) and 11 s (bands at 22 k-points) on 16 vCPUs (AMD EPYC).", "r²SCAN+SOC single point with band energies (72 atoms, 12 k-points, with a search for the band edges over many further k-points): 23 s on 16 vCPUs (AMD EPYC).", "Together these used 66 vCPU-minutes.", "Of these, the runs added for a study of the band edges with spin–orbit coupling (methods run: r²SCAN, r²SCAN+SOC) used 22 vCPU-minutes.", "A calculation may also rest on runs that weren't added for it."]}}